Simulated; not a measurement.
{"formula": "LiZrIrGe", "space_group": "F-43m", "property": "effective masses", "method": {"name": "r²SCAN without spin–orbit coupling or phonons, as the bare bands' conductivity masses, averaged over each edge's carriers at 300 K", "program": "The DFT code and BoltzTraP2 26.3.1", "known_error": "In our tests against HSE06 with spin–orbit coupling, r²SCAN's mean masses were 8% off for the electrons of 12 semiconductors and 13% off for the holes of nine, which were mostly too light."}, "notes": ["The distance to the next band is the least at one k-point, among the states within 0.1 eV of the edge.", "Spin–orbit coupling splits a degenerate valence top, and in our tests on nine cubic crystals made the holes' density-of-states mass 1.8 times lighter.", "The remaining notes are on the crystal's structure and ground state.", "In an intermetallic compound, boride, carbide or silicide of a transition metal, the gap in r²SCAN can be too wide as well as too narrow."], "values": {"electron_mass_mₑ": 0.82, "electron_density_of_states_mass_mₑ": 1.8, "effective_density_of_conduction_states_at_300_K_per_cm3": 5.8e+19, "conduction_bottom_at": "X", "distance_to_the_next_conduction_band_eV": 0.17, "hole_mass_mₑ": 0.73, "hole_density_of_states_mass_mₑ": 3.0, "effective_density_of_valence_states_at_300_K_per_cm3": 1.3e+20, "valence_top_at": "L", "distance_to_the_next_valence_band_eV": 0.0}, "structure": {"cell": {"a": 6.251}, "sites": [["Li", "4a", 0, 0, 0], ["Zr", "4c", 0.25, 0.25, 0.25], ["Ir", "4b", 0.5, 0.5, 0.5], ["Ge", "4d", 0.75, 0.75, 0.75]], "relaxed_in": "r²SCAN", "starting_structure": "a calculated one from the Alexandria database"}, "ground_state": {"method": "r²SCAN", "program": "dft", "energy_above_hull_meV_per_atom": 0, "magnetic_order": "none"}, "notes_on_the_results": {"notes": ["Two bands meet at the valence top, to within 5 meV."]}, "run_times": {"this_property": ["r²SCAN single point with band energies, 6 runs (4 atoms, 5×5×5 k-mesh): from 3 s (bands at 45 k-points) to 11 s (bands at 247 k-points) on 4 vCPUs, summing to 43 s.", "BoltzTraP2, band interpolation and Boltzmann transport (4 atoms, 5 bands, 666 irreducible k-points): 45 s on 4 vCPUs (AMD EPYC).", "Together these used 5.9 vCPU-minutes."]}}